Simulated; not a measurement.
{"formula": "Ge8Se7S", "space_group": "P-1", "property": "surface energy and band edges", "of": {"face": "(-1 1 2)", "termination": "Se3S, with 4 Se at 0.33 Å beneath it as cut"}, "method": {"name": "r²SCAN+rVV10 on a slab, with HSE06 for the band edges that are marked so", "program": "dft", "known_error": "In our tests on ten faces, ionisation energies were on average 0.4 eV off in HSE06 and 0.8 in r²SCAN, and up to 1.1 and 1.7 too low (MgO), and seven faces' affinities 0.3 and 0.4 eV off on average, and up to 0.9 and 1.2; the surface energy is untested."}, "notes": ["The band edges are the crystal's own, and leave out the face's states in the gap.", "Layers, chains or molecules can stay where the learned potential left them, with forces under the limit, so the outer atoms' moves are unsure.", "The cut breaks 2.8 Ge–Se (2.55 to 2.57 Å) and 0.9 Ge–S (2.43 Å) bonds per nm², for the two new faces together.", "The slab is bare and stoichiometric. A learned potential (PET-OMat) chose its cut and starting positions, from which r²SCAN+rVV10 relaxed it, with its middle held. A reconstruction may have been missed."], "caution": "Some of these results are doubtful; see the notes after them.", "structure": {"cell": {"a": 8.805, "b": 8.805, "c": 11.539, "alpha": 73.81, "beta": 73.65, "gamma": 62.17}, "sites": [["Ge", "2i", 0.088, 0.2162, 0.1227], ["Ge", "2i", 0.0898, 0.4721, 0.6256], ["Ge", "2i", 0.1533, 0.0244, 0.8768], ["Ge", "2i", 0.1587, 0.7781, 0.3762], ["Ge", "2i", 0.3332, 0.7267, 0.6297], ["Ge", "2i", 0.3495, 0.4641, 0.1214], ["Ge", "2i", 0.4004, 0.2845, 0.8785], ["Ge", "2i", 0.409, 0.0274, 0.3754], ["Se", "2i", 0.0305, 0.5211, 0.1459], ["Se", "2i", 0.1023, 0.0964, 0.3512], ["Se", "2i", 0.1471, 0.1537, 0.6481], ["Se", "2i", 0.2808, 0.7701, 0.1469], ["Se", "2i", 0.358, 0.3437, 0.3496], ["Se", "2i", 0.3936, 0.4076, 0.6505], ["Se", "2i", 0.4698, 0.9778, 0.8529], ["S", "2i", 0.2156, 0.7361, 0.8467]], "relaxed_in": "r²SCAN+rVV10", "starting_structure": "an ordered model of a disordered alloy, made by putting other elements into a structure from the Materials Project or the Crystallography Open Database and relaxing it with the learned potential PET-OMat", "slab": {"atoms": 160, "thickness_A": 17.4, "surface_cell": {"a": 14.71, "b": 15.08, "gamma": 104.9}}}, "values": {"surface_energy_J_per_m2": 0.36, "ionisation_energy_eV": 5.32, "electron_affinity_eV": 4.25, "ionisation_energy_hse06_eV": 5.44, "electron_affinity_hse06_eV": 4.03, "gap_at_face_eV": 0.95, "filled_surface_states_above_valence_top_eV": 0.12, "tensile_surface_stress_averaged_over_directions_N_per_m": 0.2, "outer_atoms_move_out_from_slab_middle_A": {"Se": 0.05, "S": -0.1}}, "ground_state": {"method": "r²SCAN+rVV10", "program": "dft", "energy_above_hull_meV_per_atom": 30, "magnetic_order": "none"}, "notes_on_the_results": {"notes": ["Relaxing forms new Ge–S bonds of 2.45 Å in place of severed ones.", "It moves Ge atoms by up to 1.0 Å, so the values are of a face that has rearranged, and may no longer end as it was cut.", "The surface stress isn't converged with thickness: a thinner slab gives 0.4 N/m.", "The remaining notes are on the crystal's structure and ground state.", "At its size, the gap in r²SCAN+rVV10 is typically 20 to 40% too narrow, by our tests, and can be under half the real one."]}, "run_times": {"this_property": ["The learned potential PET-OMat, first guess at the structure, which DFT may not use (32 atoms): 10 s on 4 vCPUs (Intel Xeon).", "The learned potential PET-OMat, screening and relaxations of candidate slabs, 3 runs (at most 128 atoms): from 2.2 min (1 face) to 9.6 min (19 faces) on 16 vCPUs (AMD EPYC), summing to 14 min.", "r²SCAN+rVV10 relaxation in a fixed cell, 8 runs (4 k-points, cell with vacuum): from 20 s (32 atoms, 5 steps) to 5.2 min (160 atoms, 6 steps) on 16 vCPUs (AMD EPYC), summing to 19 min.", "r²SCAN+rVV10 single point, 15 runs: from 10 s (32 atoms, 4 k-points, cell with vacuum) to 2.8 min (160 atoms, 4 k-points, cell with vacuum) on 16 vCPUs (AMD EPYC), summing to 12 min.", "r²SCAN+rVV10 single point with band energies, 6 runs: from 10 s (32 atoms, 12 k-points, bands at 1 k-point) to 7.7 min (160 atoms, 4 k-points, bands at 14 k-points, cell with vacuum) on 16 vCPUs (AMD EPYC), summing to 18 min.", "HSE06 single point with band energies (32 atoms, 12 k-points, bands at 3 k-points): 77 s on 32 vCPUs (Intel Xeon).", "HSE06 single point, 2 runs (32 atoms, 4 k-points, cell with vacuum): 12 to 13 min each on 16 vCPUs (AMD EPYC).", "HSE06 single point, 2 runs (96 atoms, 1 k-point, cell with vacuum): 48 to 61 min each on 32 vCPUs (Intel Xeon).", "Together these used 82 vCPU-hours.", "These runs were for 4 cuts of its faces together."]}}